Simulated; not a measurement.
{"formula": "KNO3", "space_group": "Pnma", "property": "relaxed structure and ground state", "method": {"name": "PBE", "program": "dft", "in_general": "The crystal is relaxed with density functional theory in a plane-wave PAW code, using PBE, a GGA functional, with spin. DFT starts from a learned potential's guess (PET-MAD or PET-OMat) where that lies near the starting structure, and from the starting structure too where the guess goes far. A few collinear magnetic orders are tried wherever a moment survives, and the relaxation keeps the starting symmetry unless such an order lowers it. All this is at 0 K, for perfectly ordered crystals, without zero-point energy, spin–orbit coupling, a Hubbard U or long-range dispersion forces."}, "values": {"volume_Å3_per_atom": 17.01, "density_g_per_cm3": 1.97, "formation_energy_eV_per_atom": -1.009, "band_gap_eV": 3.01, "least_direct_gap_eV": 3.01, "magnetic_order": "none"}, "structure": {"cell": {"a": 6.659, "b": 5.497, "c": 9.292}, "sites": [["K", "4c", 0.246, 0.25, 0.0834], ["N", "4c", 0.0844, 0.25, 0.7456], ["O", "4c", 0.0879, 0.25, 0.6095], ["O", "8d", 0.0848, 0.0506, 0.8137]], "relaxed_in": "PBE", "starting_structure": "a measured one from the Crystallography Open Database", "before_relaxation": {"space_group": "Pnma", "cell": {"a": 6.431, "b": 5.414, "c": 9.166}, "sites": [["K", "4c", 0.2432, 0.25, 0.0834], ["N", "4c", 0.0848, 0.25, 0.7452], ["O", "4c", 0.0893, 0.25, 0.6098], ["O", "8d", 0.0849, 0.0508, 0.8134]]}}, "measured": ["Measured at 298 K: a = 6.431 Å, b = 5.414 Å and c = 9.166 Å (Nimmo and Lucas, Journal of Physics C Solid State Physics, 1973; COD 9012754). The relaxed volume is 6.6% larger. In the measured cell, the relaxed fractional coordinates put every atom within 0.02 Å of its measured place."], "notes_on_the_results": {"notes": ["Relaxed KNO₃: space group Pnma, 20 atoms in the primitive cell, 17.01 Å³ per atom, 1.97 g/cm³", "Neighbours: K has 9 O at 2.90 to 2.97 Å. N has 3 O (1 at 1.26 and 2 at 1.27 Å). O1 has 1 N at 1.26 Å and 3 K (1 at 2.90 and 2 at 2.97 Å). O2 has 1 N at 1.27 Å and 3 K (1 at 2.92, 1 at 2.93 and 1 at 2.94 Å). The shortest K–N distance is 3.32 Å.", "Formation energy: −1.009 eV per atom, from bcc K (space group Im-3m), N₂ molecules and O₂ molecules.", "Magnetism: no moments survive from a start with parallel spins.", "Band gap (PBE): 3.01 eV, direct, at Γ. The valence bands are as high at a point near k = (0.3, 0, 0), to within 0.01 eV. Here k is in the reciprocal axes of the conventional cell."]}, "run_times": {"this_calculation": ["PBE single point, 2 runs (20 atoms): 7 s (36 k-points, spin-polarised) and 8 s (120 k-points) on 4 vCPUs (AMD EPYC).", "PBE relaxation, 2 runs (20 atoms, 36 k-points): 6 s (2 steps) and 10 s (8 steps) on 4 vCPUs (AMD EPYC).", "PBE single point with band energies (20 atoms, 36 k-points, bands at 73 k-points): 8 s on 16 vCPUs (Intel Xeon).", "PBE single point with band energies (20 atoms, 36 k-points, bands at 11 k-points): 5 s on 4 vCPUs (AMD EPYC).", "Together these used 4.5 vCPU-minutes."]}}